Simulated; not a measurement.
{"formula": "Ba2La3Cr3Ti2O15", "space_group": "Cmmm", "property": "magnetic ground state among collinear orders", "method": {"name": "r²SCAN+U (U = 1 eV on Cr and 1.4 eV on Ti)", "program": "dft", "known_error": "On oxides and halides with a U in our tests, it told rightly whether a magnet has a net moment or is an antiferromagnet in 158 of 184, missed measured ordered moments by 0.3 μB on average, and gave an order to 10 of 11 that really have none. Its competing phases and elements may have used one too. Put on one zero, their energies agreed within 0.13 meV per atom in nine of ten, but about one magnetic run in fifty ended in another state."}, "notes": ["The moments are spins alone, and a site's is that within a sphere whose radius is about 0.4 of its atom's shortest bond.", "A label such as Cr1 counts that element's sites, in the structure's order.", "In our tests on oxides, the gap in r²SCAN with a U missed measured ones by 0.5 eV on average, and was about as often too wide as too narrow."], "caution": "Some of these results are doubtful; see the notes after them.", "structure": {"cell": {"a": 5.577, "b": 27.626, "c": 3.926}, "sites": [["Ba", "4i", 0, 0.1979, 0], ["La", "2a", 0, 0, 0], ["La", "4i", 0, 0.403, 0], ["Cr", "2c", 0.5, 0, 0.5], ["Cr", "4j", 0, 0.0983, 0.5], ["Ti", "4j", 0, 0.3018, 0.5], ["O", "2b", 0.5, 0, 0], ["O", "4f", 0.25, 0.25, 0.5], ["O", "4i", 0, 0.095, 0], ["O", "4i", 0, 0.3038, 0], ["O", "8q", 0.2366, 0.3532, 0.5], ["O", "8q", 0.2494, 0.4508, 0.5]], "relaxed_in": "r²SCAN+U (U = 1 eV on Cr and 1.4 eV on Ti)", "starting_structure": "a calculated one from the Materials Project"}, "values": {"magnetic_order": "antiferromagnetic", "kind_of_order_is_decided_in_this_method": true, "net_moment_μB_per_formula_unit": 0.0, "site_moments_μB": {"Cr1": [2.33, -2.33], "Cr2": [2.33, -2.33]}, "list_of_orders": [{"order": "the ground state's order (spins opposed in all of the Cr1–Cr2 pairs at 3.91 Å, all of the Cr1–Cr1 pairs at 3.93 Å, all of the Cr2–Cr2 pairs at 3.93 Å, none at 5.47 Å and all at 8.81 Å)", "energy_meV_per_magnetic_atom": -89}, {"order": "spins opposed in all of the Cr1–Cr2 pairs at 3.91 Å, all of the Cr1–Cr1 pairs at 3.93 Å, all of the Cr2–Cr2 pairs at 3.93 Å, none at 5.47 Å and none at 8.81 Å", "energy_meV_per_magnetic_atom": -89}, {"order": "spins opposed in half of the Cr1–Cr2 pairs at 3.91 Å, all of the Cr1–Cr1 pairs at 3.93 Å, all of the Cr2–Cr2 pairs at 3.93 Å, none at 5.47 Å and half at 8.81 Å", "energy_meV_per_magnetic_atom": -69}, {"order": "parallel spins", "energy_meV_per_magnetic_atom": 0}]}, "ground_state": {"method": "r²SCAN+U", "program": "dft", "energy_above_hull_meV_per_atom": 22}, "notes_on_the_results": {"notes": ["By their coarse meshes of k-points, the list's energies can be several meV off.", "Spins are opposed in all of the Cr1–Cr2 pairs at 3.89 Å and in all of the Cr1–Cr1 pairs at 3.93 Å. The pairs that O bridges at over 140° are Cr–O–Cr at 3.89 Å (180°) and 3.93 Å (175 to 180°), all opposed.", "This is the lowest state found from 14 collinear starts. The list's distances and energies, per Cr, are from rougher runs with fewer k-points, on the structure relaxed from parallel spins. With the two compared states relaxed and with the full k-points, this state lies 93 meV per Cr below parallel spins. The list leaves out further states, from −69 up."]}}